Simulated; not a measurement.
{"formula": "MnGa3", "space_group": "P4_2/mnm", "property": "surface energy and work function", "of": {"face": "(1 0 0)", "terminations": ["2 Ga, with Mn at 0.90 Å beneath it as cut", "Mn, with 2 Ga at 0.13 Å beneath it as cut"]}, "method": {"name": "r²SCAN on a slab", "program": "dft", "known_error": "In our r²SCAN tests on four faces of Fe and Ni, work functions were 0.25 to 1.0 eV too low, and Fe's mean surface energy matched measurement; other magnets' are untested."}, "notes": ["The slab was started in the crystal's magnetic order, and no other was tried at the face.", "The surface stress is rough: in our test on one face of a metal, it went from 0.8 to 1.9 N/m with the mesh and the thickness.", "The moments are sizes, for each element's outermost atoms, however deep those lie. Each is within a sphere whose radius is about 0.4 of its atom's shortest bond, so a change in that bond at the face changes the value by that alone.", "The cut breaks 23.6 Ga–Ga (2.86 to 2.92 Å), 14.2 Mn–Ga (2.41 to 2.52 Å) and 2.4 Mn–Mn (2.53 Å) bonds per nm², for the two new faces together.", "The slab's two sides differ, so its energy and stress are their means, and any pair of numbers is in the order of the terminations.", "The slab is bare and stoichiometric. A learned potential (PET-OMat) chose its cut and starting positions, from which r²SCAN relaxed it, with its middle held. A reconstruction may have been missed, and no other thickness was tried.", "The remaining notes are on the crystal's structure and ground state.", "r²SCAN can give a metal moments that are too large, or that the real one lacks, and can choose the wrong order."], "caution": "Some of these results are doubtful; see the notes after them.", "structure": {"cell": {"a": 6.276, "c": 6.739}, "sites": [["Mn", "4f", 0.1427, 0.1427, 0], ["Ga", "4c", 0, 0.5, 0], ["Ga", "8j", 0.3368, 0.3368, 0.2579]], "relaxed_in": "r²SCAN", "starting_structure": "a calculated one, made by putting other elements into a structure from the Materials Project or the Crystallography Open Database and relaxing it with the learned potential PET-OMat", "slab": {"atoms": 32, "thickness_A": 12.6, "surface_cell": {"a": 6.28, "b": 6.74, "gamma": 90.0}}}, "values": {"mean_surface_energy_J_per_m2": 1.2, "work_function_eV": [4.14, 4.36], "mean_tensile_surface_stress_averaged_over_directions_N_per_m": 0.9, "outer_atoms_move_out_from_slab_middle_A": [{"Ga": {"least": -0.59, "greatest": -0.39}}, {"Mn": 0.15}], "moment_within_spheres_of_topmost_atoms_μB": [{"Mn": 3.65}, {"Mn": 3.54}], "their_moment_within_spheres_in_the_crystal_μB": [{"Mn": 2.08}, {"Mn": 2.08}]}, "ground_state": {"method": "r²SCAN", "program": "dft", "energy_above_hull_meV_per_atom": 66, "magnetic_order": "antiferromagnetic"}, "notes_on_the_results": {"notes": ["Relaxing moves Ga atoms by up to 1.5 Å, so the values are of a face that has rearranged, and may no longer end as it was cut.", "Another cut of this face gives 1.11 J/m².", "The remaining notes are on the crystal's structure and ground state.", "Learned potentials relaxed some other structures of this formula and put them higher, and DFT didn't calculate them, so one may still be lower."]}, "run_times": {"this_property": ["The learned potential PET-OMat, first guess at the structure, which DFT may not use (16 atoms): 10 s on 4 vCPUs (AMD EPYC).", "The learned potential PET-OMat, screening and relaxations of candidate slabs, 3 runs (at most 96 atoms): from 47 s (1 face) to 6.6 min (13 faces) on 16 vCPUs, summing to 8.9 min.", "r²SCAN relaxation in a fixed cell, 5 runs (spin-polarised, cell with vacuum): from 3.6 min (32 atoms, 36 k-points, 10 steps) to 15 min (64 atoms, 16 k-points, 21 steps) on 16 vCPUs (AMD EPYC), summing to 34 min.", "r²SCAN single point, 9 runs (spin-polarised): from 48 s (16 atoms, 810 k-points) to 4.7 min (64 atoms, 36 k-points, cell with vacuum) on 16 vCPUs (AMD EPYC), summing to 23 min.", "Together these used 17 vCPU-hours.", "These runs were for 5 cuts of its faces together."]}}